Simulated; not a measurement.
{"formula": "La2TiIr3Si4", "space_group": "P-4m2", "property": "optical response and colour of a metal", "method": {"name": "r²SCAN", "program": "dft", "known_error": "In our tests on 21 metals, its reflectance near 633 nm missed the measured one by 4 percentage points in the median, but by 19 to 28 in copper, TiN and AuAl₂, and in an earlier test by 38 in VN."}, "notes": ["The spectrum is that of independent particles, without local fields or spin–orbit coupling. The free electrons' damping isn't calculated, but taken as 0.1 eV. The transitions between bands are smeared by 0.1 eV, and their lifetimes, which would smooth peaks and dips, are left out.", "A reflectance is a flat surface's at normal incidence, and the colour is that of its mirror reflection in daylight. They and ε are means over polarisations. The film is free-standing and has that mean ε, and the sunlight is AM1.5G. The sphere is far smaller than the wavelength, and a value for a range is a mean over photon energy.", "r²SCAN misplaces the f levels of La, so the transitions from or to them are unreliable.", "The lowest plasmon is taken as the first energy at which ε₁ rises through zero with an ε₂ under 2, or under 5 if that zero is sharp. The strongest peak of energy loss can lie far higher. Over 8 eV ε₁ often grazes zero, so the plasmon can be many eV wide, and another zero could have counted. Its energy hasn't been tested against measurement."], "values": {"unscreened_plasma_energy_of_free_electrons_eV": 3.67, "least_unscreened_plasma_energy_over_polarisations_eV": 2.04, "polarisation_of_plasmon_and_onset": "across c", "lowest_plasmon_eV": 16.16, "interband_onset_eV": null, "reflectance_percent": {"450 nm": 46, "550 nm": 46, "633 nm": 49, "650 nm": 51}, "permittivity_at_633_nm": {"ε1": 0.04, "ε2": 15}, "interband_ε2": {"0.5 eV": 62, "0.75 eV": 39, "1 eV": 25, "1.25 eV": 20, "1.5 eV": 25, "2 eV": 15, "3 eV": 11, "5 eV": 8.2}, "colour_CIELAB": {"L*": 74, "a*": 2, "b*": 2, "C*": 3}, "sunlight_absorbed_by_an_opaque_piece_percent": 45, "daylight_through_a_10_nm_film_percent": 30, "width_of_hyperbolic_range_eV": 0.0, "absorption_of_a_small_sphere_in_water_um2_per_um3": {"400 to 700 nm": 18, "700 to 1350 nm": 6.2}, "mean_interband_ε2_from_800_to_2500_nm": 31}, "structure": {"cell": {"a": 4.186, "c": 10.385}, "sites": [["La", "2g", 0, 0.5, 0.2578], ["Ti", "1a", 0, 0, 0], ["Ir", "1b", 0.5, 0.5, 0], ["Ir", "2g", 0, 0.5, 0.619], ["Si", "1c", 0.5, 0.5, 0.5], ["Si", "1d", 0, 0, 0.5], ["Si", "2g", 0, 0.5, 0.859]], "relaxed_in": "r²SCAN", "starting_structure": "a calculated one from the Alexandria database"}, "ground_state": {"method": "r²SCAN", "program": "dft", "energy_above_hull_meV_per_atom": 76, "magnetic_order": "none"}, "notes_on_the_results": {"notes": ["The free electrons' plasma energy is 3.67 eV (4.3 across c and 2.0 along c). The plasmon is given for light polarised across c, where the crystal conducts best. That polarisation's ε₁ first rises through zero at 2.16 eV, but with an ε₂ of 13 that is too damped to count as a plasmon. The lowest zero that is sharp, or has little loss, is the plasmon at 16.16 eV.", "For light polarised across c, the ε₂ of the transitions between bands is already over 1 at 0.3 eV, the lowest energy that is looked at, so no onset is given. A clear window, in which it stays under 1 just above the plasmon, is looked for only where the plasmon lies under 5 eV.", "At 633 nm, by axis, ε is −0.47 + 14i across c and 1.1 + 17i along c.", "The absorption of a small sphere of it in water has no strong, clear peak between 0.5 and 5 eV, but rises to 49 μm² per μm³ by 5 eV. The sphere's plasmon needs ε₁ near −3.5 and a small ε₂.", "From 5.70 eV to 6.31 eV, ε₁ is negative for one polarisation and positive for another, and that is the widest of several such stretches. But to count as hyperbolic it has to be larger in size than ε₂ in both, and no such range is 0.05 eV wide. Within that stretch it comes nearest at 5.84 eV, where ε is 1.0 + 7.8i across c and −1.1 + 8.6i along c."]}, "run_times": {"this_property": ["r²SCAN single point with independent-particle optics (10 atoms, 384 k-points, 192-point k-mesh for the optics, 151 bands, k·p interpolation between the k-points): 2.2 min on 4 vCPUs (Intel Xeon)."]}}